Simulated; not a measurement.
{"formula": "Mo2Ni8Pd", "space_group": "C2/m", "property": "relaxed structure and formation energy", "method": {"name": "r²SCAN", "program": "dft", "known_error": "On magnetic metals in our tests, it missed measured formation enthalpies by 0.08 eV per atom and volumes by 2% on average. Its competing phases and elements may have used any of our builds. Put on one zero, their energies agreed within 0.13 meV per atom in nine of ten, but about one magnetic run in fifty ended in another state."}, "notes": ["A learned potential took the relaxation's first steps, and DFT finished it. No distortion of lower symmetry was looked for, except any that an order of spins or orbitals brings, so the crystal may be unstable against one.", "The hull is built from a list of measured and predicted phases of these elements, in the same method. Most of those were relaxed by a learned potential and then loosely by DFT, which in a few left the potential's cell as it was.", "In our tests the cohesive energies of 22 transition metals missed by 0.4 eV per atom on average, and a compound carries its elements' errors in proportion.", "The states at the Fermi level are averaged over about 0.1 eV.", "A label such as Ni1 counts that element's sites, in the structure's order.", "The formation energy is relative to bcc Mo, ferromagnetic fcc Ni and fcc Pd (ferromagnetic in r²SCAN, unlike the real metal; the moments lower that metal by about 10 meV per Pd atom).", "Our list of phases has no other structure of this formula, so none was compared.", "r²SCAN can give a metal moments that are too large, or that the real one lacks, and can choose the wrong order."], "structure": {"cell": {"a": 13.181, "b": 3.526, "c": 5.793, "beta": 105.22}, "sites": [["Mo", "4i", 0.2752, 0, 0.3542], ["Ni", "4i", 0.0876, 0, 0.4548], ["Ni", "4i", 0.1807, 0, 0.9096], ["Ni", "4i", 0.3609, 0, 0.8171], ["Ni", "4i", 0.4547, 0, 0.2815], ["Pd", "2a", 0, 0, 0]], "relaxed_in": "r²SCAN", "before_relaxation": {"source": "a calculated one from the Alexandria database", "space_group": "C2/m", "cell": {"a": 13.26, "b": 3.594, "c": 5.831, "beta": 105.48}, "sites": [["Mo", "4i", 0.276, 0, 0.3537], ["Ni", "4i", 0.0894, 0, 0.4552], ["Ni", "4i", 0.1814, 0, 0.9093], ["Ni", "4i", 0.3602, 0, 0.8166], ["Ni", "4i", 0.4548, 0, 0.2804], ["Pd", "2a", 0, 0, 0]]}}, "values": {"formation_energy_eV_per_atom": 0.041, "energy_above_hull_meV_per_atom": 87, "cohesive_energy_eV_per_atom": 4.74, "band_gap_eV": 0.0, "states_at_fermi_level_per_eV_per_atom": 1.06, "unenhanced_sommerfeld_coefficient_mJ_per_K2_per_mol_of_atoms": 2.49, "density_g_per_cm3": 9.81, "volume_Å3_per_atom": 11.81, "magnetic_order": "ferromagnetic", "kind_of_order_is_decided_in_this_method": true, "net_moment_μB_per_formula_unit": 3.83, "dimensions_of_bonding": 3, "is_polar": false, "nearest_neighbours_Å": {"Ni–Ni": 2.49, "Mo–Ni": 2.5, "Ni–Pd": 2.56}, "neighbours": {"Mo": "10 Ni at 2.50 to 2.69 Å and 2 Mo at 2.64 Å [cuboctahedron]", "Ni1": "8 Ni at 2.49 to 2.60 Å, 3 Mo (2 at 2.56 and 1 at 2.69 Å) and 1 Pd at 2.58 Å [cuboctahedron]", "Ni2": "3 Mo (2 at 2.50 and 1 at 2.55 Å), 8 Ni at 2.52 to 2.60 Å and 1 Pd at 2.57 Å [cuboctahedron]", "Ni3": "7 Ni at 2.52 to 2.65 Å, 3 Mo (2 at 2.53 and 1 at 2.62 Å) and 2 Pd at 2.56 Å [cuboctahedron]", "Ni4": "9 Ni at 2.49 to 2.65 Å, 1 Mo at 2.51 Å and 2 Pd at 2.58 Å [cuboctahedron]", "Pd": "12 Ni (4 at 2.56, 2 at 2.57 and 6 at 2.58 Å) [cuboctahedron]"}, "shortest_distances_of_other_pairs_Å": {"Pd–Pd": 3.53, "Mo–Pd": 3.67}, "lowest_mixture_of_other_formulas": [{"formula": "MoNi3", "space_group": "Pmmn", "share_of_atoms": 0.682, "formation_energy_eV_per_atom": -0.054, "structure_is_from": "the Materials Project"}, {"formula": "Ni", "share_of_atoms": 0.216}, {"formula": "MoPd8", "space_group": "I4/mmm", "share_of_atoms": 0.102, "formation_energy_eV_per_atom": -0.092, "structure_is_from": "Alexandria"}], "energy_above_that_mixture_meV_per_atom": 87}, "run_times": {"relaxation_and_ground_state": ["The learned potential PET-OMat, first guess at the structure, which DFT may not use (11 atoms): 13 s on 4 vCPUs (AMD EPYC).", "r²SCAN single point, 2 runs (11 atoms): 28 s (80 k-points, spin-polarised) and 29 s (240 k-points, light settings) on 4 vCPUs (Intel Xeon).", "r²SCAN single point, 35 runs (spin-polarised): from 8 s (11 atoms, 240 k-points, light settings) to 53 s (22 atoms, 144 k-points, light settings) on 16 vCPUs, summing to 16 min.", "r²SCAN relaxation, 4 runs (spin-polarised, 5 steps): from 22 s to 70 s (both of those: 22 atoms, 144 k-points) on 16 vCPUs, summing to 3.4 min.", "r²SCAN single point, 10 runs (spin-polarised, light settings): from 42 s to 7.1 min (both of those: 11 atoms, 240 k-points) on 16 vCPUs, summing to 24 min.", "r²SCAN single point with band energies, 2 runs (11 atoms, 756 k-points, spin-polarised): 32 s (bands at 251 k-points) and 39 s (bands at 250 k-points) on 16 vCPUs (AMD EPYC).", "Together these used 12 vCPU-hours."]}}